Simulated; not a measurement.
{"title": "Infrared bands of the groups that end diamond(111), with one H on each top C atom", "sort": "a face's ending", "surface": "diamond(111), with one H on each top C atom", "series": [{"series": "faces that are ended with H", "what_changes": "the surface", "here": "diamond(111), with one H on each top C atom"}], "method": {"structures": "The slab was cut from the bulk crystal, with 3 bilayers and an H-capped back. The lowest bilayer and its H are held. r²SCAN+rVV10 in our DFT code relaxed the slab. The periodic cell is 10.06 by 10.06 Å at 120°, with about 10 Å of vacuum along z. For this record each method relaxed all but the 48 held atoms again, in that same cell, by our quasi-Newton optimiser on VASP's forces, to 0.015 eV/Å unless a doubt says otherwise.", "dft": "Plane-wave PAW DFT in VASP 6.6.1, with a cutoff of 520 eV, a 2×2 mesh of k-points shifted from Γ by 0.5 and 0.5 of a step, Gaussian smearing of 0.01 eV, a dipole correction, and no spin unless a note says so. A value is r²SCAN+rVV10's unless it names another method.", "vibrations": "Each method's force constants are from central differences of its forces, at ±0.03 Å, or ±0.015 Å for an H on C, N, O, F or another H. Only the atoms whose positions are listed move: the top's ending groups, and usually the atoms that hold them. The others are held in place, and atoms that a translation of the slab relates share their constants.", "bands": "A band gathers nearby modes with one assignment, and gives their summed intensity and their mean wavenumber, weighted by the intensities of r²SCAN+rVV10's modes. Another method's modes, and those with every moving H replaced by D, are matched by overlap, and left out where that is poor. Modes under 300 cm⁻¹ aren't given, nor the slab's own, nor most that are dark because like groups move out of phase. A band's coupling is the kinetic energy that the held neighbours would have as free masses, as a share of its own. It's stated from 4%, where the band is less sure, and the band is left out from 8%, or from 30% for a ligand's own motion. Some that are given still lie among the slab's own phonons, and would mix with them.", "assignments": "Our code makes the assignments, by each bond's share of the potential energy and the bends' kinetic energies. Shares are rough for bends, and for bonds in a ring or a bridge, so a name with a share under half is unsure too. “On” lists a group's bonded neighbours, and a dash says nothing of a bond's order. A force constant is the Cartesian one between the bond's two atoms, along the bond, and not a valence one.", "intensities": "An intensity is the usual double-harmonic one, per mole of cells, for only the named directions of the field. The normal one is from the slope of the whole cell's dipole, so it includes the slab's screening, and is that for a field in the vacuum. That slope is found from the forces in fields of ±0.1 V/Å. The in-plane one sums both directions, from PBEsol's Born charges by perturbation theory, with no dipole correction. These are rough on so few k-points, and what their sum misses zero by is taken off the slab's own heavy atoms. ", "anharmonicity": "“With anharmonicity” is an estimate for stretches of H, which takes each bond as a Morse oscillator whose exponent is from DFT's forces at ±0.06 Å, with one exponent for all of a carbon's H. It's rough for hydrogen-bonded groups."}, "known_errors": ["Against 31 measured bands of groups on semiconductors, r²SCAN+rVV10's wavenumbers (with anharmonicity for stretches of H, and otherwise harmonic) are a median 0.6% off, or 12 cm⁻¹, with 12 too high. 30 are within 6%, and the worst is 7% off. Of 23 differences of 20 cm⁻¹ or more between like bands, 23 have the right sign, and their median error is 30%. That passed our marks, which were a median of 2.5%, nine in ten within 6%, four signs in five, and differences to 50%.", "Intensities weren't checked on surfaces. In 21 measured bands of 8 small gases, r²SCAN+rVV10's are a median 18% off, and lie between 0.7 and 1.6 times the measured ones, which are themselves unsure by 10 to 20%.", "On 10 structures, letting one more shell of atoms move moved the bands above 1200 cm⁻¹ by a median of under 0.1% (at most 0.9%), and moved or split the lower ones by a median 0.7% (at most 7.4%). The former's intensities of over 10 km/mol changed by a median of under 1% (at most 87%).", "On 10 structures, a cutoff of 800 eV with finer grids (or on a metal a finer k-mesh and semicore shells) moved the bands above 1200 cm⁻¹ by a median 0.4% (at most 0.9%), and moved or split the lower ones by a median 0.2% (at most 2.1%). The former's intensities of over 10 km/mol changed by a median 3% (at most 25%).", "Wavenumbers are unscaled, and are for this one structure at rest, with its periodic images moving in phase. Overtones, Fermi resonances, line widths, temperature, other conformers and sites, and coupling to groups that are held are all left out."], "on_this_surface": {"moving_atoms": "C₁₆H₁₆", "modes_given": "48 of 96", "bands": [{"assignment": "C–H stretch of CH on three C", "at": "C81 C82 C83 C84 C85 C86 C87 C88 C89 C90 C91 C92 C93 C94 C95 C96", "modes": 16, "harmonic_per_cm": {"r²SCAN+rVV10": 2949, "rev-vdW-DF2": 2862, "PBEsol": 2877}, "range_per_cm": [2915, 2949], "with_anharmonicity_per_cm": 2813, "harmonic_with_D_per_cm": 2168, "normal_intensity_km_per_mol": {"r²SCAN+rVV10": 240, "rev-vdW-DF2": 210, "PBEsol": 200}, "in_plane_intensity_km_per_mol": {"PBEsol": 0.0}, "bond_Å": {"r²SCAN+rVV10": 1.106, "rev-vdW-DF2": 1.115, "PBEsol": 1.116}, "force_constant_eV_per_Å2": 26.4}, {"assignment": "bend of CH on three C", "at": "C81 C82 C83 C84 C85 C86 C87 C88 C89 C90 C91 C92 C93 C94 C95 C96", "mixed_with": "motion of the slab's own bonds (7%)", "modes": 32, "harmonic_per_cm": {"r²SCAN+rVV10": 1235, "rev-vdW-DF2": 1202, "PBEsol": 1180}, "range_per_cm": [1233, 1315], "harmonic_with_D_per_cm": 999, "normal_intensity_km_per_mol": {"r²SCAN+rVV10": 0.0, "rev-vdW-DF2": 0.0, "PBEsol": 0.0}, "in_plane_intensity_km_per_mol": {"PBEsol": 10}}], "agreement": "rev-vdW-DF2's wavenumbers lie a mean 2.8% below r²SCAN+rVV10's. PBEsol's wavenumbers lie a mean 3.4% below r²SCAN+rVV10's.", "positions_Å": "C81 1.26 5.08 10.45; C82 0.00 7.26 10.45; C83 -1.26 9.44 10.45; C84 2.52 2.90 10.45; C85 3.77 5.08 10.45; C86 2.52 7.26 10.45; C87 1.26 9.44 10.45; C88 5.03 2.90 10.45; C89 6.29 5.08 10.45; C90 5.03 7.26 10.45; C91 3.77 9.44 10.45; C92 7.55 2.90 10.45; C93 -1.26 5.08 10.45; C94 -2.52 7.26 10.45; C95 6.29 9.44 10.45; C96 5.03 11.62 10.45; H113 1.26 5.08 11.56; H114 0.00 7.26 11.56; H115 -1.26 9.44 11.56; H116 2.52 2.90 11.56; H117 3.77 5.08 11.56; H118 2.52 7.26 11.56; H119 1.26 9.44 11.56; H120 5.03 2.90 11.56; H121 6.29 5.08 11.56; H122 5.03 7.26 11.56; H123 3.77 9.44 11.56; H124 7.55 2.90 11.56; H125 -1.26 5.08 11.56; H126 -2.52 7.26 11.56; H127 6.29 9.44 11.56; H128 5.03 11.62 11.56"}, "run_times": ["r²SCAN+rVV10 relaxation in VASP, after a rough warm-up in PBEsol (128 atoms): 614 s on 32 vCPUs (AMD EPYC).", "r²SCAN+rVV10 force constants and dipole derivatives by finite differences in VASP, after a rough warm-up in PBEsol (128 atoms): 2,411 s on 32 vCPUs (AMD EPYC).", "r²SCAN+rVV10 forces in two fields along the normal in VASP, after a rough warm-up in PBEsol (128 atoms): 553 s on 32 vCPUs (AMD EPYC).", "rev-vdW-DF2 relaxation in VASP, after a rough warm-up in PBEsol (128 atoms): 762 s on 16 vCPUs (AMD EPYC).", "rev-vdW-DF2 force constants and dipole derivatives by finite differences in VASP, after a rough warm-up in PBEsol (128 atoms): 1,829 s on 16 vCPUs (AMD EPYC).", "rev-vdW-DF2 forces in two fields along the normal in VASP, after a rough warm-up in PBEsol (128 atoms): 617 s on 16 vCPUs (Intel Xeon).", "PBEsol relaxation in VASP, after a rough warm-up in PBEsol (128 atoms): 403 s on 16 vCPUs (Intel Xeon).", "PBEsol force constants and dipole derivatives by finite differences in VASP, after a rough warm-up in PBEsol (128 atoms): 1,035 s on 16 vCPUs (Intel Xeon).", "PBEsol Born charges by perturbation theory in VASP, after a rough warm-up in PBEsol (128 atoms): 2,171 s on 16 vCPUs (AMD EPYC).", "PBEsol forces in two fields along the normal in VASP, after a rough warm-up in PBEsol (128 atoms): 579 s on 16 vCPUs (AMD EPYC)."]}